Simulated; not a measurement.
{"formula": "Ba2Pt4AgSb3", "space_group": "P-4m2", "property": "Bader charges", "method": {"name": "r²SCAN, with Bader's analysis of the density", "program": "our DFT code", "known_error": "In our tests on over 100 crystals, our DFT code's and VASP's mean charges of an element differed by 0.01 e in the median, and by about 0.3 e at most, in perchlorates, where our DFT code's match a calculation with all the electrons."}, "notes": ["Sites are numbered by element in the order of the structure's list, and are given only where an element's atoms differ by 0.05 e or more.", "A Bader charge is not an oxidation state: in a salt it's usually smaller, and in an alloy it also counts how the atoms share the space.", "Our own script averages the atoms' charges, and gives any maximum of the density on a bond between two like atoms of a non-metal or metalloid to those atoms.", "Electrons between the atoms, as in an electride, count as an atom's unless the density has a maximum there.", "The values leave out spin–orbit coupling."], "structure": {"cell": {"a": 4.741, "c": 10.586}, "sites": [["Ba", "2g", 0, 0.5, 0.2527], ["Pt", "1a", 0, 0, 0], ["Pt", "1b", 0.5, 0.5, 0], ["Pt", "2g", 0, 0.5, 0.6262], ["Ag", "1c", 0.5, 0.5, 0.5], ["Sb", "1d", 0, 0, 0.5], ["Sb", "2g", 0, 0.5, 0.8762]], "relaxed_in": "r²SCAN", "starting_structure": "a calculated one from the Alexandria database"}, "values": {"mean_charges_e": {"Ba": 1.33, "Pt": -0.92, "Ag": 0.03, "Sb": 0.32}, "charges_of_unlike_sites_e": {"Pt1": -0.83, "Pt2": -0.85, "Pt3": -0.99, "Sb1": 0.19, "Sb2": 0.39}, "mean_basin_volumes_Å3": {"Ba": 25.0, "Pt": 25.1, "Ag": 19.3, "Sb": 22.7}}, "ground_state": {"method": "r²SCAN", "program": "our DFT code", "energy_above_hull_meV_per_atom": 0, "magnetic_order": "none"}, "run_times": {"this_property": ["Our DFT code, r²SCAN single point with Bader charges (10 atoms, 384 k-points): 46 s on 4 vCPUs (AMD EPYC)."]}}